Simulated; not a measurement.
{"fragment": "AlHCl", "formula": "AlHCl", "face": "W(110)", "about": "Part of a network of reactions for the thermal atomic layer deposition of W on itself. The slab was cut from the crystal at rev-vdW-DF2's lattice (a = 3.172 Å), and is 6.7 Å thick, with its lowest 50% of atoms held. In rev-vdW-DF2's tests of this slab with Cl, CO and an adatom, a finer k-mesh than the energies' moved an energy of adsorption by up to 0.04 eV (2.1%), a wider cell (where the site was the same) by 0.010 eV (0.5%), and more held layers by 0.02 eV (0.8%), where the percentages are of those energies' mean size.", "method": "Plane-wave PAW DFT. rev-vdW-DF2 made the structures and vibrations, from starts that learned potentials proposed, and r²SCAN+rVV10, optB88-vdW and RPBE are single points on those structures. optB88-vdW is close kin to rev-vdW-DF2, so their agreement shows little, and RPBE has no dispersion, so it binds large fragments too weakly. A star marks what is adsorbed. Each fragment is alone in its cell on a clean face, where a film that grows is crowded and rough. Energies are electronic, with no zero-point energy unless they say so. The slab is W64, with its lowest 32 atoms held, in a cell of 1.14 nm² by 25 Å, with a dipole correction. Its k-mesh is 3×3 for structures and 3×3 for energies, which are extrapolated from a Gaussian smearing of 0.2 eV. Each energy had a search for lower electronic states. rev-vdW-DF2's also tested for a magnet, and the other methods have spin only where it found one. Free molecules and solids were relaxed in rev-vdW-DF2 too, in cells and meshes of their own, and each method has one cutoff for them and the slab. Atoms count as bonded within 1.22 times the sum of their covalent radii plus 0.1 Å, and hollows of different stacking aren't told apart. Wavenumbers are with the slab held still, so by the reduced mass the stretch of a bond to one of its atoms is too low, by up to about half where that atom is much the lighter.", "search": "The learned potential PET-MAD relaxed 40 starts, which were made by docking it at random sites. It then tried 16 changes to the lowest. Another learned potential relaxed 96 more starts. DFT relaxed 4 of the proposed structures.", "known_errors": ["Against 9 binding energies of H, O and small molecules on Ru, Rh and Ir, derived from measurements, the mean absolute error was 0.33 eV (29% of the mean size) in rev-vdW-DF2, 0.49 (43%) in r²SCAN+rVV10, 0.33 (29%) in optB88-vdW and 0.29 (25%) in RPBE. In rev-vdW-DF2, all of them were too strong. RPBE's error is mostly that of NH₃ and two alkanes, which it binds too weakly or not at all. In rev-vdW-DF2, 7 differences between them of over 0.2 eV (0.61 on average) were 25% off, and 100% had the right sign. So rev-vdW-DF2 missed our pass mark (0.2 eV and 25%, with differences under 50% off and 85% right in sign). Trends between faces are barely tested. No measured case had a halogen, a precursor or a large ligand, or was on Mo or a compound.", "In all 26 whole reactions that were checked against tabulated enthalpies (of metal halides, carbonyls and RuO₄), all four methods put the way from the gaseous precursor to the film too far uphill, by a mean 1.6 to 1.9 eV a molecule (47% to 57% of the mean size). Their spread doesn't show this error, and how it's shared among the steps is unknown.", "A random 75 early fragments were searched again, about three times as hard and from another seed. In rev-vdW-DF2 that found a state over 0.1 eV lower (3% of a mean formation energy) in 6 of them, by at most 0.8 eV. The larger ones among them had had about 50 to 65 starts on PET-MAD, where later ones have 112."], "first_starts_that_became_something_else_on_PET-MAD": {"AlH* + Cl*": 13, "AlCl* + H*": 7, "Al* + Cl* + H*": 5}, "formation_energy_eV": {"reaction": "Al(solid) + HCl(g) → AlHCl*", "rev-vdW-DF2": -3.0, "r²SCAN+rVV10": -3.3, "optB88-vdW": -3.11, "RPBE": -2.65, "range": "0.65 eV, 22% of their mean size (0.30 eV without RPBE)", "signs": "agree"}, "in_rev-vdW-DF2": {"bonded": "Al to 4 W; H to 1 W", "bonds_to_the_slab_Å": {"Al1–W(s)": [2.6, 2.65, 3.04, 3.04], "H3–W(s)": [1.82]}, "own_bonds_Å": {"Al1–Cl2": 2.11, "Al1–H3": 1.8}, "bader_charge_e": 0.13, "bader_charges_e": {"Al1": 1.52, "Cl2": -0.8, "H3": -0.59}, "work_function_eV": {"clean": 5.02, "with_it": 5.42}, "d_band_centre_of_the_bonded_atoms_when_clean_eV": 0.0, "largest_move_of_a_slab_atom_Å": 0.08, "wavenumbers_cm-1": "31 59 91 183 207 303 552 1078 1568", "poses_and_their_eV_above_it_on_the_structures_mesh": [["Al to 4 W; H to 1 W", 0.0], ["Al to 3 W; H to 1 W", 0.15], ["Al to 4 W; Cl to 1 W; H to 1 W", 0.33], ["Al to 3 W; Cl to 1 W; H to 1 W", 0.36]], "structure_Å": "Al1 0.00 0.00 2.09; Cl2 0.12 0.19 4.19; H3 -1.04 -1.45 1.88; W(s) 1.84 -1.27 0.03; W(s) 0.94 1.34 0.01; W(s) -0.94 -1.33 0.06; W(s) -1.81 1.31 0.03"}, "run_times": ["a search for a fragment's poses with the learned potential PET-MAD (67 atoms): 80 s on 16 vCPUs (AMD EPYC).", "relaxations with a learned potential, and not DFT (67 atoms): 8 s on one shared H100.", "rev-vdW-DF2 relaxation of a slab, 5 runs (64 to 67 atoms): 78 to 427 s each on 16 vCPUs (AMD EPYC, Intel Xeon).", "rev-vdW-DF2 single point on a slab, with a search for lower electronic states, 3 runs (64 to 67 atoms): 122 to 716 s each on 16 vCPUs (AMD EPYC, Intel Xeon).", "r²SCAN+rVV10 single point on a slab, with a search for lower electronic states, 2 runs (64 to 67 atoms): 123 to 151 s each on 16 vCPUs (AMD EPYC).", "optB88-vdW single point on a slab, with a search for lower electronic states, 2 runs (64 to 67 atoms): 45 to 163 s each on 16 vCPUs (AMD EPYC, Intel Xeon).", "RPBE single point on a slab, with a search for lower electronic states, 2 runs (64 to 67 atoms): 29 to 104 s each on 16 vCPUs (AMD EPYC, Intel Xeon).", "rev-vdW-DF2 force constants of an adsorbate by finite differences in the DFT code (67 atoms): 464 s on 16 vCPUs (AMD EPYC)."]}